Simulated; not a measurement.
{"material": "amorphous Hf₈₀Ti₁₃Ta₇ oxide", "family": "optical oxide films and glasses", "design": {"base": "Hf", "second": "Ti", "second_percent": 13, "third": "Ta", "third_percent": 7, "fourth": null, "fourth_percent": 0}, "nominal_atomic_percent": {"Hf": 26.36, "O": 67.05, "Ta": 2.31, "Ti": 4.28}, "method": "One cell of this glass, which learned potentials quenched from the melt and DFT then relaxed. One cell's values scatter about the glass's. Springs kept the hot anions from pairing. So fast a quench leaves more disorder than a real glass has, and the composition may really crystallise or unmix. VASP then calculated the cells in r²SCAN+rVV10 at one k-point, without spin. A cell counts as relaxed if no force is over 0.15 eV/Å. A learned potential proposes how the ions follow a strain or a field, and directions in which it slides are pinned. That can leave one cell's modulus a fifth too high. The moduli are Voigt's averages, an upper bound. Neighbours are counted within 1.32 times the cation's usual distance to its three nearest anions, and their means are over the cations. The mean bond length averages each kind of bond's median. The formation energy is from the elements' crystals and molecules, whose runs had their own cutoff and k-meshes, with no correction. The electrons' responses are plain r²SCAN's. The spectrum is of independent electrons on a finer mesh, with the empty bands raised by HSE06's shift. Tauc's line is fitted where α is 30,000 to 200,000 per cm, and no gap is given where it ends well below the cells' lowest transitions. The index is at 633 nm, from ε∞ in a finite field, with that spectrum's dispersion.", "check_against_measurements": {"summary": "Against measurements on dense films and bulk glasses of oxides and oxynitrides, this method's mean error, and its root-mean-square error in a change, were: density 1% low and 5% (45 cases); Young's modulus 18% low and 21% (29 cases); index 1% high and 3% (34 cases); dielectric constant κ 3% low and 37% (76 cases); Tauc gap 13% low and 23% (31 cases, and 1 with no value). Over amorphous materials of all sorts, they were 1% high and 2% for 50 bond lengths, and 1% high and 13% for 53 coordination numbers. No formation energy or thermal conductivity was compared.", "properties": {"density": {"bar": "met", "least_change_taken_as_resolved": "12%"}, "Young's modulus": {"bar": "missed, with an error in a change of 21% (23% among films), against a bar of 11% and 64% for predicting no change", "least_change_taken_as_resolved": "26%"}, "refractive index": {"bar": "missed, with an error in a change of 4.1% among films, against a bar of 3.5% and 19% for predicting no change", "least_change_taken_as_resolved": "7%"}, "dielectric constant κ": {"bar": "missed, with an error in a change of 37% (45% among films), against a bar of 15% and 90% for predicting no change", "least_change_taken_as_resolved": "57%"}, "Tauc gap": {"bar": "missed, with an error in a change of 23%, against a bar of 9% and 39% for predicting no change", "least_change_taken_as_resolved": "26%"}, "mean bond length": {"bar": "missed, with an error in a change of 2.7% among films, against a bar of 2% and 22% for predicting no change", "least_change_taken_as_resolved": "4%"}, "mean coordination number": {"bar": "missed, with an error in a change of 13% (15% among films), against a bar of 10% and 69% for predicting no change", "least_change_taken_as_resolved": "17%"}}}, "atoms_in_the_cell": {"Hf": 27, "O": 67, "Ta": 2, "Ti": 4}, "density_g_per_cm3": 8.66, "youngs_modulus_gpa": 119.264, "mean_coordination": 6.152, "mean_bond_length_angstrom": 2.066, "formation_energy_ev_per_atom": -3.637, "bulk_modulus_gpa": 119.988, "shear_modulus_gpa": 44.69, "failures": [], "structure_from_the_learned_potential": {"cubic_cell_side_angstrom": 10.762, "positions_angstrom": {"Hf": [[3.92, 10.498, 4.928], [4.079, 3.483, 3.849], [8.673, 0.453, 4.784], [9.81, 3.765, 7.545], [0.966, 7.052, 8.461], [6.481, 2.447, 6.116], [8.677, 8.011, 4.196], [1.329, 5.087, 5.625], [5.104, 6.851, 9.861], [10.077, 8.124, 0.422], [1.707, 7.388, 3.348], [5.762, 0.942, 2.444], [0.992, 10.293, 2.526], [7.837, 3.195, 3.009], [5.54, 10.225, 8.038], [8.326, 10.749, 0.584], [5.504, 8.521, 1.835], [0.351, 2.54, 3.896], [3.863, 7.123, 7.07], [0.771, 9.562, 5.794], [9.814, 5.585, 2.402], [1.766, 1.038, 7.955], [2.741, 9.482, 10.159], [4.822, 7.044, 4.254], [9.303, 0.254, 7.951], [2.643, 1.752, 0.783], [7.929, 7.802, 8.167]], "O": [[9.259, 7.567, 2.32], [0.094, 5.466, 7.308], [8.967, 4.048, 9.398], [9.432, 9.803, 6.046], [6.541, 7.689, 3.478], [2.621, 10.423, 1.251], [10.61, 1.935, 7.89], [8.078, 7.219, 6.222], [8.904, 0.86, 9.744], [4.692, 1.493, 0.719], [0.989, 8.516, 9.98], [4.991, 9.962, 3.273], [4.863, 5.288, 3.198], [2.274, 0.268, 6.08], [0.436, 10.228, 7.77], [10.09, 3.598, 2.556], [5.606, 8.1, 8.171], [3.409, 3.689, 1.711], [0.37, 5.962, 4.116], [1.316, 3.188, 0.209], [2.765, 5.36, 7.086], [8.15, 9.794, 3.581], [1.198, 5.797, 1.847], [1.424, 1.558, 2.41], [0.071, 3.503, 5.716], [9.799, 7.579, 8.715], [4.76, 5.535, 8.347], [9.104, 2.34, 4.332], [8.144, 1.376, 6.68], [2.9, 6.45, 4.847], [4.524, 8.627, 0.01], [4.515, 3.389, 5.88], [10.744, 8.411, 4.294], [5.612, 6.131, 5.897], [1.647, 7.903, 6.715], [6.782, 1.363, 4.295], [1.45, 5.59, 9.716], [5.767, 3.123, 2.453], [7.736, 1.568, 1.806], [10.089, 10.198, 1.344], [5.719, 2.918, 8.008], [0.027, 0.455, 4.273], [5.946, 6.569, 0.999], [6.458, 10.174, 1.236], [3.75, 7.7, 2.632], [7.971, 4.725, 1.668], [4.384, 8.615, 5.708], [8.375, 8.875, 10.527], [5.301, 0.535, 6.352], [6.725, 3.898, 4.668], [3.556, 10.307, 8.461], [2.201, 9.453, 4.082], [8.494, 5.75, 4.118], [6.268, 3.946, 10.671], [6.102, 0.741, 9.408], [1.94, 0.723, 9.921], [7.605, 9.748, 7.972], [2.12, 3.678, 4.267], [7.185, 6.372, 9.435], [2.376, 2.852, 7.417], [3.777, 3.018, 9.575], [7.973, 4.204, 6.781], [1.033, 8.383, 1.762], [3.123, 7.577, 8.889], [9.637, 6.084, 0.336], [4.071, 1.475, 3.735], [3.899, 5.538, 0.187]], "Ta": [[3.95, 3.845, 7.737], [2.084, 4.827, 0.508]], "Ti": [[8.09, 5.078, 10.504], [7.379, 5.475, 5.582], [5.233, 4.784, 1.4], [5.481, 2.391, 9.925]]}}, "structure_relaxed_by_dft": {"cubic_cell_side_angstrom": 10.731, "positions_angstrom": {"Hf": [[3.914, 10.477, 4.913], [4.057, 3.475, 3.837], [8.639, 0.454, 4.773], [9.779, 3.731, 7.513], [0.96, 7.031, 8.431], [6.463, 2.448, 6.112], [8.649, 7.99, 4.186], [1.31, 5.084, 5.614], [5.092, 6.83, 9.834], [10.044, 8.112, 0.424], [1.719, 7.361, 3.324], [5.753, 0.938, 2.442], [0.972, 10.254, 2.53], [7.819, 3.198, 3.0], [5.523, 10.193, 8.012], [8.294, 10.724, 0.574], [5.5, 8.494, 1.831], [0.348, 2.529, 3.891], [3.845, 7.115, 7.057], [0.771, 9.532, 5.77], [9.791, 5.568, 2.383], [1.761, 1.022, 7.928], [2.731, 9.445, 10.134], [4.809, 7.032, 4.259], [9.278, 0.24, 7.931], [2.634, 1.737, 0.796], [7.892, 7.782, 8.133]], "O": [[9.241, 7.546, 2.312], [0.079, 5.441, 7.296], [8.943, 4.031, 9.363], [9.397, 9.753, 6.022], [6.539, 7.655, 3.482], [2.61, 10.385, 1.26], [10.582, 1.907, 7.862], [8.051, 7.2, 6.188], [8.869, 0.883, 9.707], [4.682, 1.49, 0.724], [0.971, 8.496, 9.945], [4.985, 9.919, 3.267], [4.855, 5.279, 3.193], [2.267, 0.273, 6.054], [0.443, 10.179, 7.751], [10.06, 3.588, 2.547], [5.59, 8.073, 8.144], [3.399, 3.667, 1.722], [0.36, 5.952, 4.097], [1.301, 3.165, 0.217], [2.742, 5.356, 7.076], [8.132, 9.771, 3.542], [1.198, 5.774, 1.837], [1.407, 1.546, 2.414], [0.055, 3.491, 5.703], [9.761, 7.571, 8.656], [4.74, 5.521, 8.329], [9.073, 2.339, 4.32], [8.13, 1.379, 6.663], [2.896, 6.424, 4.836], [4.529, 8.615, 0.007], [4.501, 3.387, 5.862], [10.726, 8.401, 4.254], [5.589, 6.101, 5.892], [1.649, 7.865, 6.682], [6.759, 1.365, 4.288], [1.454, 5.571, 9.68], [5.754, 3.116, 2.446], [7.718, 1.567, 1.802], [10.055, 10.165, 1.327], [5.687, 2.896, 7.995], [0.022, 0.449, 4.281], [5.953, 6.549, 0.999], [6.441, 10.147, 1.23], [3.747, 7.668, 2.619], [7.942, 4.722, 1.658], [4.38, 8.601, 5.692], [8.336, 8.856, 10.465], [5.285, 0.547, 6.336], [6.696, 3.888, 4.65], [3.533, 10.265, 8.416], [2.203, 9.425, 4.066], [8.48, 5.718, 4.1], [6.256, 3.939, 10.634], [6.085, 0.728, 9.398], [1.958, 0.714, 9.893], [7.57, 9.731, 7.926], [2.106, 3.667, 4.27], [7.166, 6.351, 9.401], [2.352, 2.847, 7.393], [3.762, 3.043, 9.57], [7.933, 4.177, 6.767], [1.037, 8.353, 1.743], [3.107, 7.565, 8.879], [9.612, 6.073, 0.318], [4.058, 1.467, 3.712], [3.899, 5.533, 0.21]], "Ta": [[3.924, 3.84, 7.716], [2.091, 4.802, 0.502]], "Ti": [[8.066, 5.064, 10.468], [7.357, 5.451, 5.557], [5.237, 4.771, 1.415], [5.469, 2.382, 9.906]]}}, "run_times": ["melt and quench on the learned potential PET-MAD-S 1.6 (with VASP's single points, to correct its pressure), 6 runs (97 to 101 atoms): 3,005 to 5,341 s each on 4 vCPUs (Intel Xeon).", "r²SCAN+rVV10 relaxation in VASP, 6 runs (97 to 101 atoms): 951 to 4,821 s each on 16 vCPUs (AMD EPYC, Intel Xeon).", "r²SCAN response to a field in VASP, 4 runs (97 to 100 atoms): 890 to 2,576 s each on 16 vCPUs (AMD EPYC, Intel Xeon).", "r²SCAN+rVV10 force constants in VASP, 4 runs (97 to 100 atoms): 530 to 1,018 s each on 16 vCPUs (AMD EPYC, Intel Xeon).", "r²SCAN+rVV10 elastic constants in VASP, 6 runs (97 to 101 atoms): 1,431 to 1,927 s each on 16 vCPUs (AMD EPYC, Intel Xeon).", "HSE06 levels in VASP, 4 runs (97 to 100 atoms): 167 to 371 s each on 16 vCPUs (AMD EPYC, Intel Xeon).", "r²SCAN optical spectrum in VASP, 4 runs (97 to 100 atoms): 557 to 1,183 s each on 16 vCPUs (AMD EPYC)."]}